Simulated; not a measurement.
{"formula": "CuPdF4", "space_group": "Pc", "property": "band gap", "method": {"name": "HSE06, without phonons or spin–orbit coupling", "program": "dft", "known_error": "In our tests on 44 magnetic insulators of 3d metals, HSE06 missed the measured gap, mostly an edge of absorption, by 0.7 eV on average, and was usually too wide."}, "notes": ["Excitations within a partly filled d shell can absorb light far below this gap.", "Coordinates of k are in the reciprocal axes of the conventional cell.", "The remaining notes are on the crystal's structure and ground state.", "r²SCAN can choose the wrong magnetic order, or give one to a crystal that really has none."], "structure": {"cell": {"a": 5.357, "b": 4.686, "c": 6.034, "beta": 92.93}, "sites": [["Cu", "2a", 0, 0.2467, 0], ["Pd", "2a", 0.4966, 0.2542, 0.7139], ["F", "2a", 0.1617, 0.493, 0.2054], ["F", "2a", 0.3086, 0.0258, 0.9716], ["F", "2a", 0.6929, 0.4794, 0.9861], ["F", "2a", 0.8403, 0.0167, 0.7752]], "relaxed_in": "r²SCAN", "starting_structure": "a calculated one from the Alexandria database"}, "values": {"band_gap_eV": 3.82, "gap_type": "indirect", "valence_top_at": "zone-boundary point k = (0, 0.5, 0.5)", "conduction_bottom_at": "zone-boundary point k = (0.5, 0.5, −0.5)", "least_direct_gap_eV": 3.87, "least_direct_gap_at": "zone-boundary point k = (0, 0.5, 0.5)"}, "ground_state": {"method": "r²SCAN", "program": "dft", "energy_above_hull_meV_per_atom": 25, "band_gap_eV": 1.22, "magnetic_order": "antiferromagnetic"}, "notes_on_the_results": {"notes": ["The remaining notes are on the crystal's structure and ground state.", "The crystal's relaxation began in space group Pnc2 with 12 atoms in the primitive cell, and didn't keep that symmetry."]}, "run_times": {"this_property": ["HSE06 single point with band energies (12 atoms, 54 k-points, bands at 8 k-points, spin-polarised): 64 s on 16 vCPUs (AMD EPYC)."]}}